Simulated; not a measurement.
{"formula": "NaSmTe2", "space_group": "R-3m", "property": "Seebeck coefficient against doping and temperature", "of": {"carriers": "holes"}, "method": {"name": "Boltzmann equation at a constant relaxation time, on HSE06's bands without spin–orbit coupling, as our own script fitted them to its levels and r²SCAN's", "program": "Our DFT code and BoltzTraP2 26.3.1", "known_error": "In our only tests with gaps over 1 eV in r²SCAN, on three oxides and TiCoSb, whose gaps reach 2.2 eV, it fell short of all 14 measured coefficients, typically by a third. Those tests were with spin–orbit coupling."}, "notes": ["BoltzTraP2 interpolated the bands from 336 k-points that symmetry leaves distinct, and misses further points near the edges by about 2 meV.", "Each mass is that of one parabolic band with as many holes and the same conductivity or Seebeck coefficient.", "The values without an axis are for grains of all orientations side by side.", "While one sign of carrier conducts, the coefficient depends on how the relaxation time changes with energy, and not on its length. The second set of values has scattering in proportion to the density of states, which in doped crystals missed measurements by more, nearly always falling short, and sometimes had the wrong sign.", "Doping only moves the Fermi level in the static crystal's bands, which is crude at 10²¹ per cm³. Phonon drag and polarons are left out, and whether the crystal can be so doped or so heated isn't calculated.", "The remaining notes are on the crystal's structure and ground state.", "Sm is calculated as trivalent, with its 4f electrons held in the core, so their moment and levels are left out. Its PAW file is pslibrary's, regenerated with an added f projector that was set by agreement with VASP.", "Sm's empty 4f level may really lie below the conduction band, and narrow the gap.", "The gap in r²SCAN+rVV10 is typically 20 to 30% too narrow, by our tests.", "With spin–orbit coupling a gap in r²SCAN+rVV10 is usually too narrow, so it needn't be nearer the real one than the gap without.", "The ground state's values with spin–orbit coupling are our DFT code's without it, plus the changes that VASP finds in r²SCAN, since our DFT code can't add it with our PAW files that hold 4f electrons in the core."], "caution": "Some of these results are doubtful; see the notes after them.", "values": {"net_doping_per_cm3": [1e+18, 1e+19, 1e+20, 1e+21], "seebeck_coefficient_microvolt_per_K": {"300 K": [496, 302, 141, 50], "600 K": [624, 427, 243, 91], "900 K": [688, 490, 297, 123]}, "seebeck_coefficient_with_scattering_by_density_of_states_microvolt_per_K": {"300 K": [426, 232, 66, 39], "600 K": [535, 338, 159, 64], "900 K": [608, 411, 224, 85]}, "seebeck_coefficient_by_axis_microvolt_per_K": {"a": {"300 K": [491, 297, 133, 51], "600 K": [616, 419, 236, 92], "900 K": [684, 486, 294, 124]}, "c": {"300 K": [533, 342, 194, 46], "600 K": [665, 467, 275, 87], "900 K": [708, 510, 312, 119]}}, "conductivity_over_relaxation_time_1e18_per_ohm_m_s": {"300 K": [0.052, 0.51, 4.4, 37], "600 K": [0.043, 0.42, 4.0, 36], "900 K": [0.039, 0.38, 3.8, 34]}, "conductivity_over_relaxation_time_by_axis_1e18_per_ohm_m_s": {"a": {"300 K": [0.069, 0.68, 5.8, 44], "600 K": [0.054, 0.53, 5.0, 43], "900 K": [0.047, 0.47, 4.6, 41]}, "c": {"300 K": [0.017, 0.17, 1.8, 23], "600 K": [0.02, 0.2, 2.1, 22], "900 K": [0.021, 0.21, 2.1, 21]}}, "undoped_seebeck_coefficient_microvolt_per_K": {"900 K": -237}, "undoped_seebeck_coefficient_with_scattering_by_density_of_states_microvolt_per_K": {"900 K": -363}, "undoped_seebeck_coefficient_by_axis_microvolt_per_K": {"a": {"900 K": -199}, "c": {"900 K": -378}}, "undoped_conductivity_over_relaxation_time_1e18_per_ohm_m_s": {"900 K": 0.00027}, "undoped_conductivity_over_relaxation_time_by_axis_1e18_per_ohm_m_s": {"a": {"900 K": 0.00032}, "c": {"900 K": 0.00018}}, "undoped_carriers_of_each_sign_per_cm3": {"900 K": 2800000000000000.0}, "fermi_level_below_the_valence_band_top_eV": {"300 K": [-0.09, -0.02, 0.06, 0.23], "600 K": [-0.24, -0.12, 0.01, 0.22], "900 K": [-0.41, -0.24, -0.05, 0.2]}, "conductivity_mass_in_electron_masses": {"300 K": [0.54, 0.55, 0.63, 0.76], "600 K": [0.66, 0.67, 0.7, 0.79], "900 K": [0.73, 0.73, 0.75, 0.82]}, "seebeck_mass_in_electron_masses": {"300 K": [1.0, 1.0, 1.2, 1.7], "600 K": [1.4, 1.4, 1.5, 1.6], "900 K": [1.5, 1.5, 1.5, 1.5]}, "highest_power_factor_over_relaxation_time_1e10_W_per_m_K2_s": {"300 K": 13, "600 K": 34, "900 K": 54}, "doping_at_that_power_factor_per_cm3": {"300 K": 5e+20, "600 K": 5e+20, "900 K": 6e+20}, "seebeck_coefficient_at_that_power_factor_microvolt_per_K": {"300 K": 87, "600 K": 135, "900 K": 156}, "with_a_coefficient_of_at_least_100_microvolt_per_K": {"highest_power_factor_over_relaxation_time_1e10_W_per_m_K2_s": {"300 K": 12}, "doping_at_that_power_factor_per_cm3": {"300 K": 3e+20}, "seebeck_coefficient_at_that_power_factor_microvolt_per_K": {"300 K": 101}}, "gap_of_these_bands_eV": 1.72}, "structure": {"cell": {"a": 4.469, "c": 22.27}, "sites": [["Na", "3a", 0, 0, 0], ["Sm", "3b", 0, 0, 0.5], ["Te", "6c", 0, 0, 0.2467]], "relaxed_in": "r²SCAN+rVV10", "starting_structure": "a calculated one from the Materials Project"}, "ground_state": {"method": "r²SCAN+rVV10", "program": "our DFT code", "energy_above_hull_meV_per_atom": 0, "magnetic_order_without_4f_moments": "none"}, "notes_on_the_results": {"notes": ["The bands are r²SCAN's, corrected by a fit to HSE06's own levels at 58 k-points. Near the edges the fit misses a point that is left out of it by about 1 meV, on average.", "The bands have a gap of 1.72 eV, against a gap of 1.41 eV in r²SCAN. The 4f electrons of Sm are held in the core. That leaves out their moments, which would scatter the carriers, and their levels, which may lie in the gap and trap them.", "Within 0.3 eV of their top, the valence bands have maxima at Γ (one valley, shared by 2 bands) and at Γ (one valley, 0.12 eV lower).", "These bands leave out spin–orbit coupling, which our DFT code can't give with the PAW files that we made to hold 4f in the core. It would change the coefficient wherever it splits or moves a band's edge, and may well split the holes', which several bands share. In VASP's r²SCAN, the bands have a gap of 1.11 eV with it, and a gap of 1.41 eV without.", "The undoped values hang on the gap, and the coefficient above all on the assumption that electrons and holes have the same relaxation time. At 900 K they hold only for a perfect crystal, since a real one's defects can outnumber so few carriers. At 900 K the coefficient can be tens of μV/K off, since the sums count no state over 18 kT from the Fermi level. At 300 and 600 K the gap is too wide for the sums to give them.", "The highest power factor is sought among the dopings of 10¹⁷ to 10²¹ per cm³ that give the coefficient the carriers' own sign, and leave the Fermi level within 0.5 eV of the gap. At 300 K its coefficient is under 100 μV/K in size, so the carriers' own conduction of heat would leave a poor thermoelectric.", "The remaining notes are on the crystal's structure and ground state.", "The ground state's band edges weren't searched for again with spin–orbit coupling, so its gap with that may be too wide."]}, "run_times": {"this_property": ["Our DFT code, r²SCAN single point, 2 runs (4 atoms): 5 s (75 k-points) and 8 s (338 k-points) on 4 vCPUs (Intel Xeon 6975P-C).", "Our DFT code, r²SCAN single point with band energies, 7 runs (4 atoms, 75 k-points): from 3 s (bands at 9 k-points) to 11 s (bands at 42 k-points) on 4 vCPUs, summing to 44 s.", "Gaussian-process model of a hybrid's correction to the bands, 3 runs: 1 s each on 4 vCPUs (AMD EPYC), summing to 3 s.", "Our DFT code, HSE06 single point with band energies, 2 runs (4 atoms, 64 k-points, light settings): 72 s (bands at 28 k-points) and 84 s (bands at 20 k-points) on 16 vCPUs (Intel Xeon).", "BoltzTraP2, band interpolation and Boltzmann transport (4 atoms, 5 bands, 336 irreducible k-points): 13 s on 4 vCPUs (AMD EPYC).", "BoltzTraP2, band interpolation and search for valleys (4 atoms, 5 bands, 336 irreducible k-points): 12 s on 4 vCPUs (AMD EPYC).", "Together these used 47 vCPU-minutes."]}}